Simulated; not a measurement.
{"formula": "La6Sb2TeSe3", "space_group": "C2/m", "property": "plasma frequency and Fermi velocity", "method": {"name": "r²SCAN+rVV10", "program": "The DFT code and BoltzTraP2 26.3.1", "known_error": "In our tests on 28 metals, its plasma frequencies missed the measured ones by 13% in the median and were mostly too high, most of all in the magnets Fe and FeSn, at 1.7 and 2.6 times the measured."}, "notes": ["BoltzTraP2 interpolated the bands from 10969 irreducible k-points. The sums over the Fermi surface are at 300 K, without spin–orbit coupling. The plasma frequency is Drude's, unscreened. All electrons are taken to have one mean free path λ, which isn't calculated. Correlations that make electrons heavier are left out."], "structure": {"cell": {"a": 19.382, "b": 4.454, "c": 8.904, "beta": 103.14}, "sites": [["La", "4i", 0.1644, 0, 0.5902], ["La", "4i", 0.1718, 0, 0.0778], ["La", "4i", 0.497, 0, 0.2639], ["Sb", "4i", 0.3342, 0, 0.6681], ["Te", "2a", 0, 0, 0], ["Se", "2c", 0, 0, 0.5], ["Se", "4i", 0.334, 0, 0.1661]], "relaxed_in": "r²SCAN+rVV10", "starting_structure": "a calculated one from the Alexandria database"}, "values": {"plasma_frequency_eV": 3.02, "rms_fermi_velocity_1e5_m_per_s": 4.92, "resistivity_times_mean_free_path_1e-16_ohm_m2": 27.8, "lowest_plasma_frequency_eV": 2.88, "highest_plasma_frequency_eV": 3.1, "resistivity_times_mean_free_path_along_best_axis_1e-16_ohm_m2": 26.5, "resistivity_times_mean_free_path_along_worst_axis_1e-16_ohm_m2": 29.8}, "ground_state": {"method": "r²SCAN+rVV10", "program": "dft", "energy_above_hull_meV_per_atom": 17, "magnetic_order": "none"}, "notes_on_the_results": {"notes": ["The plasma frequency is 3.10 eV at 16° from c, 3.09 along b and 2.88 at 16° from the normal to the bc plane, with a root mean square of 3.02. On their own k-mesh, these sums have 0.45 states per eV and atom at the Fermi level.", "The resistivity times λ is 26.5 × 10⁻¹⁶ Ω m² at 25° from c, 27.3 along b and 29.8 at 12° from [101], with a harmonic mean of 27.8."]}, "run_times": {"this_property": ["r²SCAN+rVV10 single point with band energies, 19 runs (12 atoms, 144 k-points): from 21 s (bands at 69 k-points) to 2.2 min (bands at 1,567 k-points) on 16 vCPUs (AMD EPYC), summing to 22 min.", "BoltzTraP2, band interpolation and Boltzmann transport, 4 runs (12 atoms, 6 bands): from 2 s (69 irreducible k-points) to 7 s (1,171 irreducible k-points) on 4 vCPUs, summing to 16 s.", "BoltzTraP2, band interpolation and Boltzmann transport, 2 runs (12 atoms, 6 bands): 38 s (4,057 irreducible k-points) and 6.2 min (10,969 irreducible k-points) on 32 vCPUs.", "Together these used 9.5 vCPU-hours."]}}